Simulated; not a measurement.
{"formula": "K2Li4SbP", "space_group": "Pmm2", "property": "band gap", "method": {"name": "HSE06, without phonons or spin–orbit coupling, but for the values that name the coupling", "program": "dft", "known_error": "In our tests on 150 semiconductors to which it gave 1 to 4 eV, HSE06 missed the measured gap by 0.3 eV on average, and was up to about 1 eV too narrow in ionic ones."}, "notes": ["The change that spin–orbit coupling makes to the gap is from HSE06 made self-consistent with it."], "structure": {"cell": {"a": 4.54, "b": 6.807, "c": 6.382}, "sites": [["K", "1a", 0, 0, 0], ["K", "1d", 0.5, 0.5, 0.2029], ["Li", "2g", 0, 0.1828, 0.4844], ["Li", "2h", 0.5, 0.2864, 0.6771], ["Sb", "1b", 0, 0.5, 0.7612], ["P", "1c", 0.5, 0, 0.4295]], "relaxed_in": "r²SCAN", "starting_structure": "a calculated one from the Open Quantum Materials Database"}, "values": {"band_gap_eV": 1.33, "gap_type": "direct", "valence_top_at": "Γ", "conduction_bottom_at": "Γ", "least_direct_gap_eV": 1.33, "band_gap_with_spin_orbit_eV": 1.31, "least_direct_gap_with_spin_orbit_eV": 1.31}, "ground_state": {"method": "r²SCAN", "program": "dft", "energy_above_hull_meV_per_atom": 47, "band_gap_eV": 1.18, "band_gap_with_spin_orbit_eV": 1.16, "magnetic_order": "none"}, "run_times": {"this_property": ["HSE06 single point with band energies (8 atoms, 72 k-points, bands at 2 k-points): 16 s on 16 vCPUs (Intel Xeon).", "HSE06 single point (8 atoms, 24 k-points): 13 s on 16 vCPUs (Intel Xeon).", "HSE06+SOC single point (8 atoms, 24 k-points): 54 s on 16 vCPUs (Intel Xeon).", "Together these used 22 vCPU-minutes."]}}